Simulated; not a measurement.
{"formula": "La8C8Cl5", "space_group": "P2_1/c", "property": "Bader charges", "method": {"name": "r²SCAN, with Bader's analysis of the density", "program": "our DFT code", "known_error": "In our tests on over 100 crystals, our DFT code's and VASP's mean charges of an element differed by 0.01 e in the median, and by about 0.3 e at most, in perchlorates, where our DFT code's match a calculation with all the electrons."}, "notes": ["Sites are numbered by element in the order of the structure's list, and are given only where an element's atoms differ by 0.05 e or more.", "A Bader charge is not an oxidation state: in a salt it's usually smaller, and in an alloy it also counts how the atoms share the space.", "Our own script averages the atoms' charges, and gives any maximum of the density on a bond between two like atoms of a non-metal or metalloid to those atoms.", "Electrons between the atoms, as in an electride, count as an atom's unless the density has a maximum there."], "values": {"mean_charges_e": {"La": 1.69, "C": -1.17, "Cl": -0.84}, "charges_of_unlike_sites_e": {"La1": 1.72, "La2": 1.68, "La3": 1.69, "La4": 1.67}, "mean_basin_volumes_Å3": {"La": 22.5, "C": 15.5, "Cl": 29.1}}, "structure": {"cell": {"a": 7.804, "b": 17.07, "c": 6.959, "beta": 104.15}, "sites": [["La", "4e", 0.1995, 0.1735, 0.8898], ["La", "4e", 0.2728, 0.0497, 0.3811], ["La", "4e", 0.346, 0.5696, 0.3772], ["La", "4e", 0.4202, 0.6942, 0.8789], ["C", "4e", 0.3481, 0.2154, 0.279], ["C", "4e", 0.4034, 0.0851, 0.7767], ["C", "4e", 0.4534, 0.1603, 0.2296], ["C", "4e", 0.4783, 0.5384, 0.7793], ["Cl", "2a", 0, 0, 0], ["Cl", "4e", 0.0864, 0.5975, 0.9803], ["Cl", "4e", 0.1463, 0.7031, 0.4833]], "relaxed_in": "r²SCAN", "starting_structure": "a calculated one from the Materials Project"}, "ground_state": {"method": "r²SCAN", "program": "our DFT code", "energy_above_hull_meV_per_atom": 2, "magnetic_order": "none"}, "run_times": {"this_property": ["Our DFT code, r²SCAN single point with Bader charges (42 atoms, 126 k-points): 98 s on 16 vCPUs (Intel Xeon)."]}}